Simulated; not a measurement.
{"formula": "Zr2ON2", "space_group": "P1", "property": "point defect", "of": {"defect": "Al on Zr's site", "site": ["Zr", "1a", 0.7876, 0.3154, 0.0439]}, "method": {"name": "r²SCAN supercell at one k-point, searched from several starting structures in PBEsol, corrected for its size, and set against HSE06's band edges", "program": "VASP 6.6.1, with our DFT code for the band edges and the permittivity, and pydefect 0.10.1 for the correction", "known_error": "Twenty-four acceptors' levels were 0.26 eV from measured ones on average, and mostly too deep; formation energies were 0.5 eV off for Schottky and Frenkel pairs, nearly all in halides, and a like calculation of neutral oxygen vacancies was 0.8 eV off."}, "notes": ["N₂ and O₂ are taken as no richer than at 1000 K and 1 bar, and all else is at 0 K.", "The remaining notes are on the crystal's structure and ground state.", "The gap in r²SCAN is typically 20 to 30% too narrow, by our tests."], "caution": "Some of these results are doubtful; see the notes after them.", "structure": {"cell": {"a": 8.784, "b": 8.788, "c": 8.79, "alpha": 109.63, "beta": 109.41, "gamma": 109.35}, "sites": [["Zr", "1a", 0, 0, 0], ["Zr", "1a", 0.0012, 0.4944, 0.5106], ["Zr", "1a", 0.0302, 0.2719, 0.8198], ["Zr", "1a", 0.21, 0.2385, 0.5383], ["Zr", "1a", 0.2387, 0.0142, 0.7858], ["Zr", "1a", 0.2442, 0.5279, 0.2992], ["Zr", "1a", 0.2882, 0.8159, 0.0389], ["Zr", "1a", 0.4627, 0.7696, 0.749], ["Zr", "1a", 0.4892, 0.0564, 0.5672], ["Zr", "1a", 0.5119, 0.5708, 0.0764], ["Zr", "1a", 0.529, 0.2729, 0.3287], ["Zr", "1a", 0.7157, 0.7443, 0.5426], ["Zr", "1a", 0.7391, 0.5291, 0.7797], ["Zr", "1a", 0.7413, 0.0186, 0.2923], ["Zr", "1a", 0.7876, 0.3154, 0.0439], ["Zr", "1a", 0.9616, 0.7697, 0.2564], ["O", "1a", 0.0242, 0.7512, 0.0315], ["O", "1a", 0.2342, 0.5567, 0.0456], ["O", "1a", 0.2908, 0.3005, 0.824], ["O", "1a", 0.4725, 0.4809, 0.2714], ["O", "1a", 0.5227, 0.0641, 0.8366], ["O", "1a", 0.7342, 0.2477, 0.2363], ["O", "1a", 0.7813, 0.2852, 0.7797], ["O", "1a", 0.9894, 0.0372, 0.2551], ["N", "1a", 0.0071, 0.2542, 0.0601], ["N", "1a", 0.0186, 0.5684, 0.2999], ["N", "1a", 0.2052, 0.7559, 0.7557], ["N", "1a", 0.2159, 0.9833, 0.5178], ["N", "1a", 0.2618, 0.49, 0.5256], ["N", "1a", 0.2816, 0.0721, 0.0606], ["N", "1a", 0.4769, 0.3012, 0.5524], ["N", "1a", 0.4851, 0.7976, 0.5154], ["N", "1a", 0.5129, 0.0191, 0.324], ["N", "1a", 0.5205, 0.7866, 0.0185], ["N", "1a", 0.7003, 0.5104, 0.012], ["N", "1a", 0.72, 0.7672, 0.8053], ["N", "1a", 0.7611, 0.7989, 0.3323], ["N", "1a", 0.7878, 0.5335, 0.556], ["N", "1a", 0.974, 0.2637, 0.5613], ["N", "1a", 0.9777, 0.9957, 0.742]], "relaxed_in": "r²SCAN", "starting_structure": "a calculated one from the Materials Project"}, "values": {"host_band_gap_eV": 2.65, "stable_charges": [0, -1], "transition_levels": [{"charges": "0/-1", "above_valence_band_eV": 0.6, "below_conduction_band_eV": 2.05}], "formation_energy_with_fermi_level_at_valence_band_top_eV": {"+1": 3.96, "0": 3.33, "-1": 3.94}, "formation_energy_with_fermi_level_in_mid_gap_eV": 2.61, "growth_for_these_energies": {"favours_the_defect": "most", "chemical_potentials_from_elements_at_0_K_eV": {"Al": -2.23, "Zr": -2.89}, "in_equilibrium_with": ["N₂ gas at 1000 K and 1 bar", "solid AlN from the Materials Project", "solid ZrO₂ from the Materials Project"]}, "unpaired_electrons": {"0": 1, "-1": 0}, "capture_of_a_carrier": {"charge_before": 0, "captures": "electron", "zero_phonon_line_eV": 2.05, "relaxation_energy_eV": 0.5, "mean_phonon_energy_meV": 64, "huang_rhys_factor": 7.8, "classical_barrier_to_nonradiative_capture_eV": 1.19, "emission_peak_if_radiative_eV": 1.55, "emission_width_at_300_K_eV": 0.46}}, "ground_state": {"method": "r²SCAN", "program": "our DFT code", "energy_above_hull_meV_per_atom": 0, "magnetic_order": "none"}, "notes_on_the_results": {"notes": ["Charges from +1 to −1 were calculated, in a supercell of 80 atoms whose images lie 10.1 Å apart. There, at one mean-value k-point, away from Γ, VASP relaxed ten defect structures with PBEsol, and then, with r²SCAN, the best at each charge that the defect held. A relaxation stops, often at its first step in the second functional, once it is predicted to gain under 4 meV more in the first or 8 meV in the second, and that gain is counted. One that runs out of steps may have up to 50 meV left. The size correction (after Kumagai and Oba) uses a static permittivity of 26 to 30 by axis. Of three sites it is on the one that is lowest at a charge of −1, by 0.08 and 0.18 eV in PBEsol. Its other charges were started only there, and on another site its levels may differ. Of the 16 sites that Zr has, only three were calculated.", "Aligned by the mean electrostatic potential, HSE06's valence-band top lies 0.48 eV below r²SCAN's, and its conduction-band bottom 0.22 eV above r²SCAN's, whose gap is 1.96 eV with the supercell's settings. Unless it is said below, a deep level stays put while those edges move, so its depth changes by that edge's shift.", "At a charge of −1, it has 3 O at 1.93 to 2.40 Å and 3 N at 2.04 to 2.17 Å, where Zr had 3 O at 2.11 to 2.23 Å and 3 N at 2.14 to 2.18 Å. At a charge of 0, with one unpaired electron and 56% of the atoms' spin on two N, it has 2 O at 1.88 to 1.91 Å and 3 N at 1.98 to 2.29 Å, where Zr had 3 O at 2.11 to 2.23 Å and 3 N at 2.14 to 2.18 Å (of which 1 O is now 2.48 Å away).", "At a charge of 0 the defect can capture an electron from the conduction-band bottom, which frees 2.05 eV. The atoms then move, by 1.3 amu^½ Å in mass-weighted distance, and give 0.50 eV to phonons, so the emission peaks at 1.55 eV. Of that relaxation, 0.19 eV is the correction for the cell's size, mostly for the ions' polarisation beyond it. The motion and its forces are only those within the cell. By the forces that set off that motion, the phonons' mean energy is 64 meV, and so the Huang–Rhys factor is 7.8. That makes the band 0.42 eV wide at half its height in the cold, and 0.46 eV at 300 K. The two states' parabolas cross 1.2 eV up, which is the classical barrier to capture without light. Any error in HSE06's gap passes into these energies. Stiff modes rule the phonons' mean energy, so the Huang–Rhys factor is a lower bound. In our tests in GaN, this method's emission peaks were 0.15 to 0.9 eV too low.", "At a charge of +1, where it isn't stable, the last carriers may be the band's own, which only so small a cell holds near the defect. Only the nearest neighbours are listed, so longer bonds may be left out. HSE06 often makes so wide a gap too narrow, by a few tenths of an eV or, in the widest, by over 2 eV, so levels may lie further from one edge or both than is given, and one just inside the true gap may be missed. The edges' error also passes into the formation energies of charged states, and of those with a shallow or localised carrier.", "Another form of this crystal is 2 meV per atom lower, so this one may be unstable to a distortion that this supercell can't hold."]}, "run_times": {"this_property": ["Our DFT code, r²SCAN single point (40 atoms, 3×3×3 k-mesh): 23 s on 16 vCPUs (Intel Xeon).", "Our DFT code, HSE06 single point with band energies (40 atoms, 3×3×3 k-mesh, bands at 2 k-points): 7.7 min on 32 vCPUs (Intel Xeon).", "Our DFT code, r²SCAN single point with band energies (40 atoms, 48 k-points, bands at 4 k-points): 19 s on 16 vCPUs (Intel Xeon).", "Our DFT code, r²SCAN DFPT Γ-point phonons, permittivity and Born charges with their ground state (40 atoms, 3×3×3 k-mesh, further k-points of its own for the field's response): 8.4 min on 16 vCPUs (Intel Xeon).", "pydefect, finite-size charge corrections, 18 runs: 2 to 4 s each on 4 vCPUs, summing to 46 s.", "Its runs, timed or not, include those on the perfect crystal, and any on an element, but not those behind its hull of competing phases."]}}